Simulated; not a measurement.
{"formula": "Ag2CrF7", "space_group": "C2/c", "property": "orbital make-up of the electronic states", "method": {"name": "r²SCAN+U (U = 1 eV on Cr), with Löwdin's projections of the states", "program": "our DFT code", "known_error": "In our tests on eleven compounds of Cr to Ni, VASP's U, which acts on other orbitals than our DFT code's, gave the d states 1 to 9 points more of the valence edge, in one made the lowest empty state another band's, and moved the d states' centre up by up to 0.4 eV and the anion's p down by up to 0.6 in the five where those were compared, while another choice of orbitals often changes a share by 10 to 60% of itself."}, "notes": ["Our DFT code projects the states on free atoms' orbitals, made orthogonal by Löwdin's method, and our own script averages over energy, so counts and shares are approximate.", "A shell's centre is the mean energy of the middle 80% of its filled states, over all its element's atoms, and its marks are the means around their 10% and 90% points. Its count includes its share of the bonds, so a formally empty shell has one too.", "What a shell has below the lowest energy that is counted, as in the 2s bands of N, O and F, is left out, so its count can be short.", "Energies are from the valence-band top, and states are counted down to −12 eV. A shell may have gaps between its marks, so its centre is a mean and needn't be a level. Weight in a distant band can pull a mark far out, and the centre too.", "The U lowers the filled states of the shell that it acts on and raises the empty ones, so these figures depend on its size.", "The shares of the highest filled and the lowest empty state are means over any states that are degenerate with them. Those within 0.3 eV can differ, since a flatter band nearby can outweigh that state.", "The rest of the states lies in shells that aren't named, such as most elements' outer s, or in no orbital, as between the atoms. Most metals' empty p shells aren't projected on, so their neighbours' counts and shares take in part of that weight.", "The remaining notes are on the crystal's structure and ground state.", "r²SCAN+U can choose the wrong magnetic order, or give one to a crystal that really has none."], "caution": "The crystal's structure or ground state is in some doubt; see the notes after the results.", "values": {"filled_shells": {"Ag 4d": {"electrons_per_atom": 9.6, "centre_eV": -1.68, "lower_mark_eV": -4.1, "upper_mark_eV": -0.7}, "Cr 3d": {"electrons_per_atom": 3.7, "centre_eV": -3.78, "lower_mark_eV": -5.9, "upper_mark_eV": -0.9}, "F 2p": {"electrons_per_atom": 5.6, "centre_eV": -3.84, "lower_mark_eV": -5.8, "upper_mark_eV": -1.6}}, "shares_within_0.3_eV_of_the_valence_band_top_percent": {"Ag 4d": 64, "F 2p": 27, "Cr 3d": 7, "the rest": 2}, "shares_within_0.3_eV_of_the_conduction_band_bottom_percent": {"Ag 4d": 61, "F 2p": 30, "Cr 3d": 6, "the rest": 3}, "shares_of_the_highest_filled_state_percent": {"Ag 4d": 55, "F 2p": 31, "Cr 3d": 12, "the rest": 2}, "shares_of_the_lowest_empty_state_percent": {"Ag 4d": 61, "F 2p": 27, "Cr 3d": 7, "the rest": 6}, "other_spins_edge_below_the_valence_band_top_eV": 0.39, "other_spins_edge_above_the_conduction_band_bottom_eV": 2.64, "top_and_bottom_have_opposite_spins": false}, "structure": {"cell": {"a": 11.504, "b": 6.344, "c": 8.237, "beta": 124.75}, "sites": [["Ag", "8f", 0.1951, 0.0732, 0.2901], ["Cr", "4e", 0, 0.639, 0.25], ["F", "4e", 0, 0.9683, 0.25], ["F", "8f", 0.1123, 0.2834, 0.6576], ["F", "8f", 0.1233, 0.4062, 0.3295], ["F", "8f", 0.1404, 0.2986, 0.0132]], "relaxed_in": "r²SCAN+U (U = 1 eV on Cr)", "starting_structure": "a calculated one from the Alexandria database"}, "ground_state": {"method": "r²SCAN+U", "program": "our DFT code", "energy_above_hull_meV_per_atom": 100, "magnetic_order": "ferrimagnetic"}, "notes_on_the_results": {"notes": ["The remaining notes are on the crystal's structure and ground state.", "Started from a learned potential's guess instead, DFT relaxes the crystal into another form, with space group P-1 and 13.95 Å³ per atom, which is 62 meV per atom lower, and which the energy above the hull doesn't count.", "The electrons with a U may settle in several states, and this is the lowest that a search found in this cell.", "The crystal has moments on Ag, which has no U, and in our tests on such compounds so narrow a gap in r²SCAN+U was typically a seventh of HSE06's."]}, "run_times": {"this_property": ["Our DFT code, r²SCAN+U single point with density of states (20 atoms, 6×6×6 k-mesh, 11×11×11 k-mesh for the density of states, spin-polarised): 1.8 min on 16 vCPUs (AMD EPYC)."]}}